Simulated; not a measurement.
{"formula": "HgAl2Te4", "space_group": "I-4", "property": "quasiparticle band gap", "method": {"name": "G₀W₀ from r²SCAN, without phonons or spin–orbit coupling, but for the values that name the coupling", "program": "dft", "known_error": "In our tests on 16 semiconductors with heavy atoms, none an oxide, G₀W₀ from r²SCAN missed the measured band gap by 0.2 eV on average without spin–orbit coupling, and by 0.13 with it."}, "notes": ["For the gap with spin–orbit coupling, each band edge is moved as the coupling moves it in r²SCAN.", "The DFT code gives the quasiparticle levels, and our own scripts extrapolate them in plane waves and k-points and interpolate them onto a denser mesh of k-points.", "Coordinates of k are in the reciprocal axes of the conventional cell."], "caution": "Some of these results are doubtful; see the notes after them.", "structure": {"cell": {"a": 6.176, "c": 11.795}, "sites": [["Hg", "2a", 0, 0, 0], ["Al", "2b", 0, 0, 0.5], ["Al", "2c", 0, 0.5, 0.25], ["Te", "8g", 0.2243, 0.2465, 0.6386]], "relaxed_in": "r²SCAN+rVV10", "starting_structure": "a calculated one from the Materials Project"}, "values": {"band_gap_eV": 2.3, "gap_type": "direct, or nearly so", "valence_top_at": "Γ", "conduction_bottom_at": "Γ", "least_direct_gap_eV": 2.3, "numerical_error_eV": 0.07, "quasiparticle_weight_at_valence_top": 0.77, "quasiparticle_weight_at_conduction_bottom": 0.79, "gap_between_the_same_states_in_r²SCAN_eV": 1.59, "gap_between_the_same_states_with_bare_exchange_eV": 6.8, "band_gap_with_spin_orbit_eV": 2.04, "least_direct_gap_with_spin_orbit_eV": 2.04}, "ground_state": {"method": "r²SCAN+rVV10", "program": "dft", "energy_above_hull_meV_per_atom": 0, "band_gap_eV": 1.53, "band_gap_with_spin_orbit_eV": 1.27, "magnetic_order": "none"}, "notes_on_the_results": {"notes": ["G₀W₀ starts from r²SCAN without rVV10, whose gap on this structure is 1.55 eV.", "Other k-points, in another valley or along a flat band, lie so near an edge in energy that whether the gap is direct is too close to tell. Taken at face value, the conduction band is 0.03 eV higher at the zone-boundary point k = (0, 0, 1) than at Γ.", "In r²SCAN+rVV10 the conduction-band bottom is at the zone-boundary point k = (0, 0, 1), where G₀W₀'s band is too near its own bottom to tell which is lower.", "On 32 k-points, with the screening and the empty bands cut off at 100 eV, G₀W₀'s gap is an unconverged 2.22 eV. Extrapolating the mesh, from 16 and 32 points, changes that by +0.06 eV. Extrapolating the basis, by runs with harder PAW files and cutoffs of up to 260 eV on a coarser mesh, and by a remainder that is fitted to higher cutoffs in small cells, changes it by +0.03 eV. The numerical error is about ±0.07 eV, mostly from the basis."]}, "run_times": {"this_property": ["G₀W₀@r²SCAN quasiparticle energies with their ground state, 5 runs (7 atoms): from 10 s (4 k-points, 556 bands, 100 eV screening cutoff) to 49 s (32 k-points, 556 bands, 100 eV screening cutoff) on 4 vCPUs (AMD EPYC), summing to 2.2 min.", "G₀W₀@r²SCAN quasiparticle energies with their ground state (7 atoms, 4 k-points, 2,194 bands, 260 eV screening cutoff): 37 s on 16 vCPUs (AMD EPYC).", "r²SCAN+rVV10 single point with band energies (7 atoms, 4×4×4 k-mesh, bands at 6 k-points): 7 s on 4 vCPUs (AMD EPYC).", "r²SCAN single point, 2 runs (7 atoms): 8 s (4×4×4 k-mesh) and 15 s (200 k-points) on 4 vCPUs (AMD EPYC).", "r²SCAN single point with band energies, 2 runs (7 atoms, 4×4×4 k-mesh): 12 s (bands at 26 k-points) and 19 s (bands at 62 k-points) on 4 vCPUs (AMD EPYC).", "r²SCAN+SOC single point with band energies (7 atoms, 4×4×4 k-mesh, with a search for the band edges over many further k-points): 13 s on 16 vCPUs (AMD EPYC).", "Together these used 26 vCPU-minutes."]}}